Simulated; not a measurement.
{"material": "amorphous SiO₂/largely crystalline HfO₂ with an oxide layer of 75% Sr and 25% Li", "family": "dipole layers between amorphous silica and largely crystalline hafnia", "design": {"dopant": "Sr", "codopant": "Li", "share": 25}, "added_cations_1e14_per_cm2": {"Li": 1.81, "Sr": 5.44}, "method": "Learned potentials made this structure. NEP89 quenched the two films, and PET-MAD relaxed them, and then, with every mass set to 25 u, melted the middle of the stack at 5000 K, held it at 3200 K for 4.5 ps, cooled it to 1400 K in 9 ps and then to 100 K, and relaxed it. r²SCAN at 500 eV (PAW, Γ point, dipole correction) then relaxed it for up to 12 steps, towards 0.12 eV/Å. Atoms tagged 0 stayed where the potentials put them, and those tagged 2 moved as one body. The undoped stacks' and crystalline oxides' values were calculated beforehand in the DFT code, with the same PAW files. A threshold shift is the vacuum step of a blank, which is the same stack with a layer of HfO₂, less this stack's.", "check_against_measurements": "This method missed its check: for six elements, differences between mean shifts were 0.32 V off, where 0.25 was allowed and predicting no change gives 0.44. That supports a large change's direction, and not its size. The other quantities are unchecked. No measured shift was compared for Li. Measured with Sr alone, in other stacks: the most negative of five caps of unknown dose (Kirsch et al., Applied Physics Letters, 2008), whose shifts were 0.25 to 0.6 V in size (Sivasubramani et al., VLSI Symposium 2007).", "limits": "There is no silicon channel, gate metal or fixed charge, and the layer was put at the interface by hand. The potentials have no explicit long-range electrostatics. PET-MAD's energies favour large dipoles more than r²SCAN's do, so it probably exaggerates differences between layers. The slab's free faces can set its gap. The melt's height is fixed by an assumed volume for each oxide, which the added thickness mostly repeats.", "note": "This is one small glass. Its step scatters from glass to glass by 0.6 to 1.2 V, depending on the layer, so only the mean of many is a prediction. A state's shares are as the DFT code divides it among the atoms, and another division would give other shares.", "zero_of_the_shifts": "The blank only adds HfO₂ to HfO₂, which should shift nothing, yet its vacuum step lies 0.26 ± 0.05 V from that of the stack with no layer, for an unknown cause. So the zero of these shifts is unsure by about that much, and those from the blank were mostly more negative than the measured ones.", "threshold_shift_of_all_cells_V": {"mean": -1.219, "standard_error": 0.075, "cells": 128, "mean_from_the_stack_with_no_layer": -0.954}, "r2SCAN": {"vacuum_step_hafnia_less_silica_eV": -0.018, "slab_gap_eV": 3.767, "highest_filled_state_shares": {"O": 0.93, "Si": 0.0, "Hf": 0.04, "Sr": 0.0, "Li": 0.02}, "lowest_empty_state_shares": {"O": 0.65, "Si": 0.32, "Hf": 0.0, "Sr": 0.02, "Li": 0.01}, "threshold_shift_V": -1.399, "largest_force_left_eV_per_angstrom": 0.091, "dopants": {"Li": {"effective_coordination_number": 3.17, "oxygen_bond_angstrom": 1.94, "share_of_its_oxygens_on_Si": 0.43, "share_of_its_oxygens_on_Hf": 0.57}, "Sr": {"effective_coordination_number": 4.78, "oxygen_bond_angstrom": 2.481, "share_of_its_oxygens_on_Si": 0.72, "share_of_its_oxygens_on_Hf": 0.44}}, "Si_O_Si_bridges": 39, "oxygens_on_one_Si": 18, "O_O_bonds": 0}, "structure_from_the_learned_potentials": {"cell_angstrom": [10.5, 10.5, 29.0], "elements": "O O O O O O Si O O O O O Si Si O O Si O O Si O O Si Si O O O Si O Si Si O O O O O Si O O O Si O O Si Si Si O Si Si Si Si Si O O Si Si O O O O O Si O O Si O O O O O O O Hf O Hf Hf O Hf Hf Hf O Hf O O O O O O O Hf Hf O Hf Hf O O O O Hf O O O Hf O O O O Hf O O O O O Hf O O O Hf Hf Hf O Hf O O O Hf Hf O O O O O O O O O O Hf Hf O O O Hf O O Sr O Sr Sr O O O Li Sr Sr Li O O Sr", "tags": "110111010000111101000011111101010110011010100010111110011111100110000001211121212222122121212111212211212112111221112111122221221122122221211122111111111111111", "positions_angstrom": [[8.861, 3.644, 11.463], [8.302, 10.188, 16.475], [5.738, 10.232, 6.381], [4.016, 3.246, 12.273], [2.202, 4.534, 13.777], [4.539, 2.678, 9.646], [6.43, 6.566, 7.61], [8.775, 7.523, 13.368], [1.25, 0.537, 7.495], [0.655, 1.933, 5.374], [3.642, 8.702, 6.82], [6.142, 5.999, 9.131], [2.932, 3.107, 13.45], [4.927, 6.554, 10.158], [10.048, 1.371, 9.179], [2.876, 7.758, 11.523], [0.728, 7.141, 8.011], [2.174, 1.833, 9.577], [9.621, 7.134, 5.464], [8.644, 1.46, 8.349], [10.139, 5.967, 7.768], [3.02, 0.403, 5.702], [4.753, 3.655, 10.914], [0.926, 0.811, 13.556], [6.351, 1.154, 15.295], [7.657, 1.304, 11.65], [8.721, 6.794, 10.853], [1.009, 5.609, 13.462], [0.461, 9.756, 5.269], [8.633, 0.225, 12.365], [0.999, 1.764, 8.531], [4.239, 5.159, 10.606], [2.16, 6.698, 7.358], [0.985, 7.103, 9.59], [4.073, 0.379, 10.889], [4.944, 6.432, 6.895], [1.363, 0.512, 5.878], [7.773, 2.488, 9.269], [6.467, 8.912, 15.11], [7.773, 0.113, 8.123], [3.748, 1.233, 9.639], [8.379, 9.39, 5.952], [6.355, 3.639, 11.243], [7.14, 9.61, 7.009], [4.124, 10.233, 6.759], [3.674, 7.267, 7.53], [1.278, 7.11, 14.098], [10.28, 2.947, 6.359], [9.187, 7.949, 11.893], [7.268, 10.33, 15.226], [1.422, 7.372, 11.183], [7.687, 2.741, 10.901], [10.129, 5.03, 13.993], [0.056, 8.493, 7.415], [9.87, 8.713, 5.962], [1.949, 8.557, 14.546], [10.181, 0.668, 12.481], [6.095, 4.091, 17.308], [5.705, 7.405, 11.245], [8.151, 10.451, 13.875], [0.478, 1.285, 15.012], [9.252, 5.818, 6.412], [8.962, 2.128, 6.897], [1.769, 9.871, 13.556], [6.616, 5.046, 16.025], [9.746, 4.379, 5.768], [3.961, 7.389, 9.125], [6.796, 8.162, 7.673], [7.65, 5.815, 6.817], [4.055, 0.388, 8.252], [0.745, 3.134, 7.674], [0.251, 8.358, 11.7], [5.082, 6.704, 22.201], [3.566, 8.291, 14.555], [4.921, 5.668, 18.301], [8.775, 5.702, 18.254], [5.082, 2.82, 23.674], [6.866, 8.005, 19.688], [3.332, 4.116, 23.304], [4.794, 0.455, 18.513], [1.582, 2.821, 23.677], [6.834, 9.367, 23.302], [10.332, 0.337, 21.916], [6.832, 2.866, 21.72], [5.168, 4.201, 19.736], [5.085, 8.072, 23.672], [5.082, 0.013, 23.726], [5.509, 6.232, 16.065], [3.33, 2.866, 21.719], [10.435, 3.133, 19.524], [3.332, 9.367, 23.302], [5.402, 9.319, 19.503], [6.83, 4.116, 23.304], [8.753, 0.509, 18.32], [4.588, 10.092, 16.715], [10.027, 1.984, 17.827], [3.332, 0.338, 21.912], [10.405, 4.56, 17.954], [8.58, 6.703, 22.202], [10.336, 8.117, 21.716], [1.023, 5.859, 11.816], [8.591, 1.662, 20.078], [10.333, 9.364, 23.303], [1.606, 1.873, 19.861], [3.334, 5.589, 21.915], [1.295, 8.904, 15.944], [4.998, 1.692, 20.145], [1.582, 6.702, 22.2], [6.728, 1.439, 18.148], [9.957, 7.267, 17.876], [8.283, 9.35, 19.452], [8.583, 8.072, 23.673], [8.582, 0.013, 23.731], [6.747, 2.907, 19.613], [8.18, 5.428, 16.228], [8.343, 4.14, 19.469], [10.333, 2.864, 21.722], [5.207, 2.54, 16.024], [10.235, 8.314, 19.53], [3.168, 3.281, 19.582], [3.006, 10.082, 18.978], [5.084, 1.453, 22.201], [3.334, 8.116, 21.717], [1.582, 5.262, 23.727], [5.082, 5.262, 23.729], [4.814, 8.259, 16.056], [1.582, 1.453, 22.204], [8.584, 2.822, 23.677], [8.684, 6.86, 20.1], [1.515, 4.344, 20.01], [8.579, 5.262, 23.73], [6.831, 5.589, 21.914], [1.592, 7.4, 19.878], [6.836, 8.117, 21.716], [1.582, 8.071, 23.671], [6.835, 0.341, 21.914], [1.583, 0.012, 23.729], [3.417, 8.296, 19.585], [10.331, 4.116, 23.306], [3.938, 7.487, 17.786], [3.204, 4.774, 18.135], [6.874, 6.669, 18.219], [8.584, 1.454, 22.205], [10.33, 5.589, 21.916], [4.987, 6.858, 20.082], [1.621, 0.522, 17.139], [3.931, 2.165, 17.673], [10.119, 4.914, 10.061], [9.529, 7.971, 15.573], [6.38, 3.993, 14.834], [1.897, 1.974, 12.944], [3.696, 2.66, 14.812], [7.243, 7.858, 10.301], [9.964, 3.369, 15.749], [7.795, 5.35, 12.878], [1.5, 5.583, 18.586], [8.402, 9.362, 11.478], [0.019, 9.98, 18.581], [4.48, 9.201, 12.346]]}, "structure_after_r2SCAN": {"cell_angstrom": [10.5, 10.5, 29.0], "elements": "O O O O O O Si O O O O O Si Si O O Si O O Si O O Si Si O O O Si O Si Si O O O O O Si O O O Si O O Si Si Si O Si Si Si Si Si O O Si Si O O O O O Si O O Si O O O O O O O Hf O Hf Hf O Hf Hf Hf O Hf O O O O O O O Hf Hf O Hf Hf O O O O Hf O O O Hf O O O O Hf O O O O O Hf O O O Hf Hf Hf O Hf O O O Hf Hf O O O O O O O O O O Hf Hf O O O Hf O O Sr O Sr Sr O O O Li Sr Sr Li O O Sr", "tags": "110111010000111101000011111101010110011010100010111110011111100110000001211121212222122121212111212211212112111221112111122221221122122221211122111111111111111", "positions_angstrom": [[8.776, 3.575, 11.524], [8.046, 10.156, 16.5], [5.738, 10.232, 6.381], [3.842, 3.195, 12.255], [2.078, 4.468, 13.778], [4.529, 2.612, 9.684], [6.43, 6.566, 7.61], [8.694, 7.445, 13.435], [1.25, 0.537, 7.495], [0.655, 1.933, 5.374], [3.642, 8.702, 6.82], [6.142, 5.999, 9.131], [2.768, 3.024, 13.45], [4.899, 6.516, 10.156], [10.047, 1.367, 9.172], [2.772, 7.67, 11.546], [0.728, 7.141, 8.011], [2.165, 1.807, 9.58], [9.621, 7.134, 5.464], [8.644, 1.46, 8.349], [10.139, 5.967, 7.768], [3.02, 0.403, 5.702], [4.68, 3.601, 10.95], [0.75, 0.758, 13.61], [6.057, 1.03, 15.288], [7.536, 1.217, 11.621], [8.616, 6.711, 10.921], [0.869, 5.53, 13.491], [0.461, 9.756, 5.269], [8.444, 0.131, 12.407], [0.999, 1.764, 8.531], [4.216, 5.108, 10.576], [2.16, 6.698, 7.358], [0.924, 7.073, 9.598], [4.003, 0.294, 10.897], [4.944, 6.432, 6.895], [1.363, 0.512, 5.878], [7.769, 2.481, 9.287], [6.242, 8.789, 15.193], [7.773, 0.113, 8.123], [3.722, 1.182, 9.657], [8.379, 9.39, 5.952], [6.274, 3.562, 11.312], [7.14, 9.61, 7.009], [4.124, 10.233, 6.759], [3.674, 7.267, 7.53], [1.121, 7.028, 14.121], [10.28, 2.947, 6.359], [9.088, 7.867, 11.955], [7.002, 10.233, 15.255], [1.311, 7.303, 11.212], [7.611, 2.68, 10.93], [10.003, 4.918, 14.029], [0.056, 8.493, 7.415], [9.87, 8.713, 5.962], [1.74, 8.488, 14.59], [9.98, 0.582, 12.58], [5.763, 3.983, 17.371], [5.625, 7.368, 11.274], [7.864, 10.353, 13.883], [0.318, 1.255, 15.065], [9.252, 5.818, 6.412], [8.962, 2.128, 6.897], [1.573, 9.811, 13.611], [6.299, 4.912, 16.079], [9.746, 4.379, 5.768], [3.961, 7.389, 9.125], [6.796, 8.162, 7.673], [7.65, 5.815, 6.817], [4.055, 0.388, 8.252], [0.745, 3.134, 7.674], [0.14, 8.294, 11.718], [4.734, 6.597, 22.275], [3.357, 8.238, 14.618], [4.582, 5.551, 18.364], [8.427, 5.601, 18.321], [4.734, 2.713, 23.748], [6.519, 7.893, 19.763], [2.984, 4.009, 23.378], [4.461, 0.336, 18.599], [1.234, 2.714, 23.751], [6.485, 9.26, 23.376], [9.984, 0.23, 21.99], [6.484, 2.76, 21.794], [4.832, 4.096, 19.799], [4.736, 7.966, 23.746], [4.734, -0.094, 23.8], [5.208, 6.113, 16.098], [2.982, 2.759, 21.794], [10.104, 3.041, 19.609], [2.984, 9.26, 23.376], [5.064, 9.213, 19.597], [6.482, 4.01, 23.378], [8.425, 0.42, 18.389], [4.364, 9.991, 16.786], [9.712, 1.893, 17.904], [2.984, 0.232, 21.987], [10.08, 4.484, 18.057], [8.232, 6.596, 22.276], [9.988, 8.01, 21.79], [0.877, 5.795, 11.839], [8.238, 1.551, 20.143], [9.984, 9.257, 23.377], [1.269, 1.763, 19.91], [2.985, 5.482, 21.989], [1.053, 8.826, 15.979], [4.664, 1.589, 20.212], [1.234, 6.596, 22.274], [6.387, 1.355, 18.189], [9.618, 7.162, 17.945], [7.927, 9.238, 19.47], [8.234, 7.965, 23.747], [8.234, -0.094, 23.805], [6.408, 2.8, 19.688], [7.87, 5.286, 16.286], [7.995, 4.04, 19.537], [9.985, 2.757, 21.796], [4.931, 2.384, 16.106], [9.886, 8.209, 19.596], [2.835, 3.172, 19.654], [2.678, 9.959, 19.035], [4.735, 1.346, 22.276], [2.985, 8.009, 21.792], [1.234, 5.155, 23.802], [4.734, 5.156, 23.803], [4.568, 8.151, 16.138], [1.234, 1.346, 22.278], [8.235, 2.715, 23.751], [8.336, 6.752, 20.164], [1.188, 4.234, 20.1], [8.23, 5.155, 23.804], [6.483, 5.482, 21.989], [1.248, 7.295, 19.935], [6.488, 8.01, 21.791], [1.234, 7.964, 23.745], [6.486, 0.234, 21.988], [1.235, -0.095, 23.804], [3.078, 8.175, 19.649], [9.983, 4.01, 23.38], [3.636, 7.392, 17.842], [2.859, 4.678, 18.202], [6.532, 6.587, 18.262], [8.236, 1.347, 22.279], [9.982, 5.482, 21.99], [4.651, 6.74, 20.149], [1.302, 0.447, 17.242], [3.59, 2.044, 17.732], [9.973, 4.876, 10.078], [9.292, 7.973, 15.684], [6.087, 3.845, 14.9], [1.71, 1.906, 12.942], [3.49, 2.528, 14.811], [7.177, 7.835, 10.382], [9.815, 3.325, 15.862], [7.712, 5.244, 13.001], [1.17, 5.483, 18.681], [8.268, 9.258, 11.527], [-0.322, 9.866, 18.637], [4.342, 9.124, 12.408]]}, "run_times": ["melt and quench of 2 cells with the learned potential PET-MAD, 64 runs (159 atoms): 2,457 to 6,247 s each on 4 vCPUs (AMD EPYC, Intel Xeon).", "r²SCAN relaxation, 128 runs (159 atoms): 148 to 805 s each on 16 vCPUs (AMD EPYC, Intel Xeon).", "HSE06 single point, 4 runs (159 atoms): 485 to 818 s each on 16 vCPUs (AMD EPYC, Intel Xeon)."]}